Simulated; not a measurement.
{"formula": "BaY2MgO5", "space_group": "Immm", "property": "band gap under pressure", "method": {"name": "r²SCAN, from cells of slightly less and more volume with the shape and atoms relaxed, at 0 K", "program": "dft", "known_error": "In our tests of r²SCAN on nine mostly stiff crystals without moments, the gap's dE/d ln V was on average 1.0 eV from the measured one and its dE/dP 7 meV per GPa, though a soft crystal's error per GPa can be many times that."}, "notes": ["The remaining notes are on the crystal's structure and ground state.", "The gap in r²SCAN is typically 20 to 30% too narrow, by our tests."], "caution": "Some of these results are doubtful; see the notes after them.", "values": {"gap_slope_with_pressure_meV_per_GPa": -3.5, "gap_slope_with_log_volume_eV": 0.48, "least_direct_gap_slope_with_log_volume_eV": 0.55, "hydrostatic_bulk_modulus_GPa": 137}, "structure": {"cell": {"a": 3.769, "b": 5.78, "c": 11.361}, "sites": [["Ba", "2a", 0, 0, 0], ["Y", "4j", 0.5, 0, 0.2953], ["Mg", "2c", 0.5, 0.5, 0], ["O", "2d", 0.5, 0, 0.5], ["O", "8l", 0, 0.2398, 0.3514]], "relaxed_in": "r²SCAN", "starting_structure": "a calculated one, made by putting other elements into a structure from the Materials Project or the Crystallography Open Database and relaxing it with the learned potential PET-OMat"}, "ground_state": {"method": "r²SCAN", "program": "dft", "energy_above_hull_meV_per_atom": 21, "band_gap_eV": 3.48, "magnetic_order": "none"}, "notes_on_the_results": {"notes": ["With 2% less and more volume (steps of 0.02 in ln V), and the shape and atoms relaxed, the pressure changes by +2.86 and −2.63 GPa, which is a bulk modulus of 137 GPa. Each 1% of volume changes a by 0.32%, b by 0.35% and c by 0.32%.", "The r²SCAN gap changes by −13 meV when squeezed and by +6 meV when stretched, so dE/d ln V is 0.48 eV and dE/dP is −3.5 meV per GPa. The two sides differ, so that slope is rough.", "The least direct gap changes by −13 meV when squeezed and by +9 meV when stretched, so its dE/d ln V is 0.55 eV and its dE/dP is −4.0 meV per GPa.", "A slope of under 1 eV in the volume is within the method's error, so even its sign is unsure."]}, "run_times": {"this_property": ["r²SCAN relaxation in a fixed cell, 6 runs (9 atoms, 320 k-points): from 7 s (2 steps) to 11 s (5 steps) on 16 vCPUs (AMD EPYC), summing to 55 s.", "r²SCAN single point with band energies, 3 runs (9 atoms): from 9 s (72 k-points, bands at 45 k-points) to 10 s (64 k-points, bands at 59 k-points) on 4 vCPUs (AMD EPYC), summing to 28 s.", "Together these used 17 vCPU-minutes."]}}